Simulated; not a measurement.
{"formula": "SnTa3Te6", "space_group": "P6_3/mcm", "property": "electric field gradients and quadrupole couplings", "method": {"name": "r²SCAN+rVV10", "program": "dft", "known_error": "In our tests on 74 crystals, 83 quadrupole couplings of various elements lay typically 10% from the measured ones, and within 25% four times in five, though small ones can be far off."}, "notes": ["The gradients are for atoms at rest. Vzz is the tensor's principal value of largest size. A coupling is the size of eQVzz/h, for the isotope's tabulated quadrupole moment Q (Stone, IAEA, INDC(NDS)-0833, 2021). A site's number counts its element's sites in the structure's order.", "Spin–orbit coupling is left out, which can move the gradients at and beside Sn, Ta and Te. In our tests it moved some heavy elements' by next to nothing, and Bi's in Bi₂Se₃ by over half."], "caution": "Some of these results are doubtful; see the notes after them.", "structure": {"cell": {"a": 6.443, "c": 15.98}, "sites": [["Sn", "2b", 0, 0, 0], ["Ta", "2a", 0, 0, 0.25], ["Ta", "4c", "1/3", "2/3", 0.25], ["Te", "12k", 0.3382, 0, 0.1382]], "relaxed_in": "r²SCAN+rVV10", "starting_structure": "a guess, made by putting other elements into another crystal's structure, and relaxing or resizing it with learned potentials"}, "values": {"sites": {"Sn": {"Vzz_1e21_V_per_m2": 3.64, "asymmetry": 0.0}, "Ta1": {"Vzz_1e21_V_per_m2": -16.6, "asymmetry": 0.0, "Vzz_axis": "along c", "isotope": "181Ta", "quadrupole_coupling_size_MHz": 1271, "highest_NQR_line_MHz": 272}, "Ta2": {"Vzz_1e21_V_per_m2": -11.0, "asymmetry": 0.0, "Vzz_axis": "along c", "isotope": "181Ta", "quadrupole_coupling_size_MHz": 842, "highest_NQR_line_MHz": 180}, "Te": {"Vzz_1e21_V_per_m2": 9.36, "asymmetry": 0.65}}}, "ground_state": {"method": "r²SCAN+rVV10", "program": "dft", "energy_above_hull_meV_per_atom": 73, "magnetic_order": "none"}, "notes_on_the_results": {"notes": ["By Löwdin's projections, Ta1's d orbitals hold 4.14 electrons, and dxy + dx²−y² − (dxz + dyz)/2 − dz² is −0.12, with z along the axis of Vzz; Ta2's d orbitals hold 4.21 electrons, and dxy + dx²−y² − (dxz + dyz)/2 − dz² is −0.01, with z along the axis of Vzz. These counts move charge from anions to cations, so they compare only between sites with like neighbours, and to about 0.03 electron. A positive imbalance makes Vzz more positive, but uneven p orbitals, which aren't counted, often outweigh it.", "At Sn and Te, a coarser mesh of k-points may change the gradient by up to a quarter, or by 0.04 × 10²¹ V/m² where it is small."]}, "run_times": {"this_property": ["r²SCAN+rVV10 single point with electric field gradients, 2 runs (20 atoms): 25 s (256 k-points) and 39 s (400 k-points) on 16 vCPUs (Intel Xeon).", "r²SCAN+rVV10 single point (20 atoms, 256 k-points): 19 s on 16 vCPUs (AMD EPYC).", "Together these used 22 vCPU-minutes."]}}